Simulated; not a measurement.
{"material": "amorphous SiO₂/largely crystalline HfO₂ with an oxide layer of 50% Cs and 50% Tl", "family": "dipole layers between amorphous silica and largely crystalline hafnia", "design": {"dopant": "Tl", "codopant": "Cs", "share": 50}, "added_cations_1e14_per_cm2": {"Cs": 3.63, "Tl": 3.63}, "method": "Learned potentials made this structure. NEP89 quenched the two films, and PET-MAD relaxed them, and then, with every mass set to 25 u, melted the middle of the stack at 5000 K, held it at 3200 K for 4.5 ps, cooled it to 1400 K in 9 ps and then to 100 K, and relaxed it. r²SCAN at 500 eV (PAW, Γ point, dipole correction) then relaxed it for up to 12 steps, towards 0.12 eV/Å. Atoms tagged 0 stayed where the potentials put them, and those tagged 2 moved as one body. The undoped stacks' and crystalline oxides' values were calculated beforehand in the DFT code, with the same PAW files. A threshold shift is the vacuum step of a blank, which is the same stack with a layer of HfO₂, less this stack's.", "check_against_measurements": "This method missed its check: for six elements, differences between mean shifts were 0.32 V off, where 0.25 was allowed and predicting no change gives 0.44. That supports a large change's direction, and not its size. The other quantities are unchecked. No measured shift was compared for Cs. No measured shift was compared for Tl.", "limits": "There is no silicon channel, gate metal or fixed charge, and the layer was put at the interface by hand. The potentials have no explicit long-range electrostatics. PET-MAD's energies favour large dipoles more than r²SCAN's do, so it probably exaggerates differences between layers. The slab's free faces can set its gap. The melt's height is fixed by an assumed volume for each oxide, which the added thickness mostly repeats.", "note": "This is one small glass. Its step scatters from glass to glass by 0.6 to 1.2 V, depending on the layer, so only the mean of many is a prediction. A state's shares are as the DFT code divides it among the atoms, and another division would give other shares.", "zero_of_the_shifts": "The blank only adds HfO₂ to HfO₂, which should shift nothing, yet its vacuum step lies 0.26 ± 0.05 V from that of the stack with no layer, for an unknown cause. So the zero of these shifts is unsure by about that much, and those from the blank were mostly more negative than the measured ones.", "threshold_shift_of_all_cells_V": {"mean": -1.722, "standard_error": 0.103, "cells": 122, "mean_from_the_stack_with_no_layer": -1.457}, "r2SCAN": {"vacuum_step_hafnia_less_silica_eV": 0.061, "slab_gap_eV": 3.347, "highest_filled_state_shares": {"O": 0.74, "Si": 0.0, "Hf": 0.04, "Cs": 0.03, "Tl": 0.19}, "lowest_empty_state_shares": {"O": 0.33, "Si": 0.03, "Hf": 0.02, "Cs": 0.04, "Tl": 0.58}, "threshold_shift_V": -1.581, "largest_force_left_eV_per_angstrom": 0.1, "dopants": {"Cs": {"effective_coordination_number": 5.6, "oxygen_bond_angstrom": 3.131, "share_of_its_oxygens_on_Si": 0.48, "share_of_its_oxygens_on_Hf": 0.57}, "Tl": {"effective_coordination_number": 2.93, "oxygen_bond_angstrom": 2.528, "share_of_its_oxygens_on_Si": 0.58, "share_of_its_oxygens_on_Hf": 0.42}}, "Si_O_Si_bridges": 46, "oxygens_on_one_Si": 4, "O_O_bonds": 0}, "structure_from_the_learned_potentials": {"cell_angstrom": [10.5, 10.5, 30.0], "elements": "O Si O Si O O O Si O O Si Si O O Si Si O Si O Si O O O O O O Si O O Si Si O Si O O O O O O O O O Si O Si Si Si Si O O O O O O O O Si Si O O O O Si Si O O Si O O O O Si O O Hf O Hf O O O O O O O Hf Hf O Hf O O O O O O O O O O O Hf O Hf O O O Hf Hf O Hf O Hf O O O O Hf O O O O O Hf Hf Hf O Hf O Hf O O O O O Hf Hf O Hf Hf Hf O Hf O Hf O Cs Tl Cs O O Cs O Tl Tl Cs Tl O", "tags": "100110101110011100010110001110011100100000011001011110001000101100111110121121111111111222122111222222212111222122212121222111112221211222211122111111111111", "positions_angstrom": [[5.574, 9.742, 13.915], [8.084, 5.656, 6.667], [2.458, 1.23, 7.863], [0.736, 1.59, 12.095], [4.324, 6.11, 9.969], [4.621, 7.228, 5.572], [2.512, 3.189, 9.88], [8.967, 0.831, 7.251], [3.899, 7.165, 12.283], [5.632, 8.196, 10.504], [2.956, 3.506, 11.394], [7.81, 8.662, 6.869], [7.625, 8.585, 8.502], [8.32, 6.767, 10.493], [2.339, 6.561, 12.213], [6.552, 9.15, 9.587], [8.011, 5.58, 8.296], [2.859, 3.557, 5.834], [8.404, 7.239, 6.34], [7.892, 6.532, 12.018], [5.014, 1.647, 7.31], [8.716, 5.246, 12.614], [10.0, 2.753, 12.174], [6.356, 9.006, 6.237], [0.539, 3.223, 8.032], [4.599, 8.04, 8.036], [5.976, 2.542, 11.385], [9.364, 4.376, 10.232], [6.289, 6.185, 12.036], [5.016, 5.669, 5.986], [3.93, 6.607, 8.462], [7.324, 9.937, 10.765], [1.234, 7.384, 9.312], [2.518, 4.944, 11.972], [9.648, 1.973, 6.303], [4.716, 5.544, 7.564], [0.858, 0.935, 10.562], [10.43, 6.488, 9.02], [6.643, 5.344, 5.902], [5.637, 10.237, 8.825], [2.336, 6.854, 8.22], [2.965, 3.714, 7.446], [6.07, 1.26, 8.457], [7.38, 3.302, 11.646], [5.059, 6.872, 11.201], [10.417, 3.417, 6.513], [4.815, 8.59, 6.506], [8.385, 9.494, 11.901], [9.85, 0.458, 8.546], [9.756, 9.514, 11.027], [5.901, 1.427, 12.561], [2.172, 2.406, 12.296], [1.705, 7.171, 10.836], [3.967, 4.629, 5.239], [7.546, 1.38, 7.81], [0.984, 8.976, 9.111], [6.599, 0.45, 13.734], [3.644, 0.997, 6.721], [3.87, 9.921, 6.291], [9.304, 4.615, 6.282], [4.587, 3.397, 11.592], [1.226, 3.705, 5.53], [9.073, 5.776, 9.472], [8.91, 3.851, 11.697], [8.76, 9.914, 6.464], [3.258, 1.998, 5.474], [0.103, 10.21, 9.783], [8.1, 0.02, 13.127], [5.955, 2.094, 9.835], [1.593, 6.974, 13.528], [8.206, 8.007, 12.649], [2.073, 2.758, 8.398], [5.086, 5.078, 17.285], [3.245, 9.104, 22.939], [1.197, 3.594, 19.36], [8.501, 7.543, 21.001], [1.492, 7.99, 23.224], [5.147, 0.195, 20.558], [5.255, 9.967, 17.415], [9.77, 7.377, 18.696], [3.42, 7.893, 18.915], [10.039, 4.721, 19.962], [5.114, 2.673, 21.127], [7.058, 5.044, 19.475], [3.489, 1.524, 20.624], [3.194, 6.747, 20.523], [8.045, 10.212, 17.601], [10.243, 0.077, 24.327], [8.492, 4.174, 24.753], [4.99, 4.174, 24.761], [1.839, 5.542, 19.693], [8.494, 1.369, 24.702], [1.495, 9.428, 24.751], [4.95, 7.916, 21.1], [1.459, 7.706, 21.148], [2.524, 0.673, 15.895], [10.242, 9.104, 22.938], [8.491, 9.426, 24.753], [4.992, 6.617, 24.704], [3.244, 5.324, 24.329], [10.24, 1.327, 22.743], [3.245, 0.074, 24.33], [1.49, 6.618, 24.696], [8.492, 2.49, 21.165], [1.488, 1.37, 24.7], [10.006, 1.113, 20.581], [10.367, 6.605, 20.428], [3.107, 0.375, 19.016], [6.743, 0.075, 24.33], [3.245, 3.854, 22.938], [8.491, 2.739, 23.227], [8.108, 0.01, 20.497], [6.739, 3.855, 22.94], [3.244, 1.328, 22.747], [4.993, 9.425, 24.757], [3.002, 1.69, 17.443], [6.737, 6.578, 22.748], [3.364, 3.064, 19.309], [6.74, 9.106, 22.937], [1.484, 2.268, 21.01], [10.242, 6.577, 22.743], [8.491, 7.99, 23.227], [6.741, 5.323, 24.331], [4.821, 9.206, 19.241], [4.758, 5.471, 20.26], [8.691, 9.063, 19.144], [6.624, 8.127, 19.127], [6.499, 0.955, 17.11], [1.495, 4.176, 24.753], [3.244, 6.578, 22.746], [4.996, 1.368, 24.706], [4.84, 2.266, 17.065], [8.494, 6.616, 24.697], [5.289, 4.057, 18.821], [6.578, 6.634, 20.543], [10.244, 3.852, 22.938], [4.992, 7.987, 23.228], [1.494, 2.739, 23.226], [10.244, 5.324, 24.326], [10.399, 9.919, 19.69], [6.812, 1.517, 20.651], [6.731, 2.246, 18.735], [4.992, 2.737, 23.23], [6.741, 1.329, 22.746], [6.765, 7.331, 16.166], [8.721, 4.403, 17.994], [1.816, 6.256, 16.76], [0.607, 0.492, 13.203], [10.248, 2.207, 19.0], [4.536, 3.876, 14.712], [1.659, 3.224, 17.422], [0.28, 8.856, 14.33], [3.61, 9.202, 15.58], [10.098, 1.583, 15.859], [3.682, 10.072, 12.274], [6.874, 1.258, 15.125]]}, "structure_after_r2SCAN": {"cell_angstrom": [10.5, 10.5, 30.0], "elements": "O Si O Si O O O Si O O Si Si O O Si Si O Si O Si O O O O O O Si O O Si Si O Si O O O O O O O O O Si O Si Si Si Si O O O O O O O O Si Si O O O O Si Si O O Si O O O O Si O O Hf O Hf O O O O O O O Hf Hf O Hf O O O O O O O O O O O Hf O Hf O O O Hf Hf O Hf O Hf O O O O Hf O O O O O Hf Hf Hf O Hf O Hf O O O O O Hf Hf O Hf Hf Hf O Hf O Hf O Cs Tl Cs O O Cs O Tl Tl Cs Tl O", "tags": "100110101110011100010110001110011100100000011001011110001000101100111110121121111111111222122111222222212111222122212121222111112221211222211122111111111111", "positions_angstrom": [[5.706, 9.802, 13.988], [8.084, 5.656, 6.667], [2.458, 1.23, 7.863], [0.726, 1.6, 12.068], [4.343, 6.125, 9.965], [4.621, 7.228, 5.572], [2.518, 3.196, 9.871], [8.967, 0.831, 7.251], [3.892, 7.167, 12.29], [5.638, 8.211, 10.508], [2.954, 3.508, 11.394], [7.81, 8.662, 6.869], [7.625, 8.585, 8.502], [8.312, 6.77, 10.488], [2.335, 6.563, 12.207], [6.559, 9.159, 9.595], [8.011, 5.58, 8.296], [2.859, 3.557, 5.834], [8.404, 7.239, 6.34], [7.897, 6.546, 12.017], [5.014, 1.647, 7.31], [8.712, 5.252, 12.612], [9.985, 2.756, 12.158], [6.356, 9.006, 6.237], [0.539, 3.223, 8.032], [4.599, 8.04, 8.036], [5.974, 2.545, 11.353], [9.355, 4.38, 10.228], [6.291, 6.205, 12.039], [5.016, 5.669, 5.986], [3.93, 6.607, 8.462], [7.36, 9.938, 10.75], [1.235, 7.386, 9.312], [2.528, 4.951, 11.954], [9.648, 1.973, 6.303], [4.716, 5.544, 7.564], [0.848, 0.958, 10.532], [10.43, 6.488, 9.02], [6.643, 5.344, 5.902], [5.637, 10.237, 8.825], [2.336, 6.854, 8.22], [2.965, 3.714, 7.446], [6.07, 1.26, 8.457], [7.359, 3.333, 11.64], [5.055, 6.896, 11.209], [10.417, 3.417, 6.513], [4.815, 8.59, 6.506], [8.424, 9.494, 11.886], [9.85, 0.458, 8.546], [9.784, 9.487, 11.003], [5.927, 1.383, 12.47], [2.153, 2.413, 12.277], [1.723, 7.168, 10.82], [3.967, 4.629, 5.239], [7.546, 1.38, 7.81], [0.984, 8.976, 9.111], [6.692, 0.513, 13.685], [3.644, 0.997, 6.721], [3.87, 9.921, 6.291], [9.304, 4.615, 6.282], [4.582, 3.382, 11.576], [1.226, 3.705, 5.53], [9.072, 5.782, 9.475], [8.898, 3.859, 11.694], [8.76, 9.914, 6.464], [3.258, 1.998, 5.474], [0.112, 10.211, 9.776], [8.175, 0.054, 13.079], [5.962, 2.134, 9.798], [1.545, 6.968, 13.494], [8.225, 8.016, 12.641], [2.073, 2.758, 8.398], [5.141, 5.282, 17.162], [3.349, 9.304, 22.726], [1.306, 3.77, 19.139], [8.617, 7.742, 20.791], [1.597, 8.19, 23.011], [5.251, 0.383, 20.381], [5.389, 10.13, 17.235], [9.89, 7.58, 18.496], [3.541, 8.079, 18.696], [10.154, 4.918, 19.703], [5.218, 2.873, 20.903], [7.169, 5.253, 19.283], [3.599, 1.711, 20.412], [3.289, 6.943, 20.315], [8.162, 10.412, 17.411], [10.347, 0.276, 24.114], [8.596, 4.374, 24.54], [5.095, 4.374, 24.548], [1.966, 5.707, 19.5], [8.599, 1.568, 24.489], [1.599, 9.628, 24.538], [5.05, 8.12, 20.887], [1.566, 7.904, 20.927], [2.592, 0.752, 15.734], [10.346, 9.304, 22.725], [8.596, 9.626, 24.54], [5.096, 6.817, 24.49], [3.348, 5.524, 24.116], [10.344, 1.527, 22.53], [3.349, 0.273, 24.117], [1.594, 6.818, 24.483], [8.582, 2.7, 20.946], [1.593, 1.57, 24.487], [10.105, 1.325, 20.379], [10.479, 6.792, 20.219], [3.245, 0.566, 18.798], [6.847, 0.274, 24.116], [3.349, 4.054, 22.725], [8.595, 2.938, 23.014], [8.218, 0.2, 20.301], [6.843, 4.055, 22.727], [3.349, 1.527, 22.534], [5.097, 9.625, 24.544], [3.116, 1.864, 17.212], [6.842, 6.778, 22.534], [3.478, 3.229, 19.076], [6.844, 9.306, 22.724], [1.584, 2.465, 20.786], [10.346, 6.776, 22.53], [8.596, 8.189, 23.014], [6.845, 5.523, 24.118], [4.937, 9.386, 19.074], [4.872, 5.666, 20.116], [8.826, 9.264, 18.958], [6.742, 8.328, 18.939], [6.602, 1.136, 16.933], [1.6, 4.376, 24.54], [3.348, 6.777, 22.533], [5.1, 1.568, 24.492], [4.936, 2.403, 16.772], [8.598, 6.815, 24.484], [5.387, 4.266, 18.699], [6.694, 6.838, 20.352], [10.348, 4.052, 22.725], [5.097, 8.187, 23.015], [1.598, 2.938, 23.013], [10.348, 5.524, 24.113], [10.522, 10.144, 19.471], [6.919, 1.695, 20.458], [6.795, 2.44, 18.539], [5.096, 2.937, 23.017], [6.845, 1.529, 22.532], [6.933, 7.515, 16.089], [8.805, 4.48, 17.824], [2.003, 6.277, 16.551], [0.6, 0.48, 13.149], [10.326, 2.415, 18.788], [5.164, 4.196, 14.565], [1.761, 3.376, 17.195], [0.368, 8.928, 14.404], [3.683, 9.258, 15.64], [10.206, 1.725, 15.739], [3.658, 10.152, 12.518], [7.012, 1.465, 14.961]]}, "run_times": ["melt and quench of 2 cells with the learned potential PET-MAD, 64 runs (156 atoms): 1,880 to 4,487 s each on 4 vCPUs (AMD EPYC, Intel Xeon).", "r²SCAN relaxation, 124 runs (156 atoms): 123 to 1,184 s each on 16 vCPUs (AMD EPYC, Intel Xeon).", "HSE06 single point, 4 runs (156 atoms): 455 to 1,571 s each on 16 vCPUs (AMD EPYC, Intel Xeon)."]}